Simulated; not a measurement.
{"film": "amorphous In–Sb oxide (In:Sb = 5:1)", "defect": "one added H", "series": "Added H atoms in amorphous In–Sb oxide (In:Sb = 5:1), from site to site", "method": "Plane-wave PAW DFT in our DFT code, at the one k-point (¼, ¼, ¼) and at the film's own fixed lattice. r²SCAN found the structures, with the middle of a smooth cutoff at 330 eV in the searches and then at 540 eV. HSE06, DD-PBE0 and HISS are single points at those structures, at 510 eV. DD-PBE0 has 1/ε∞ = 0.25 of exact exchange, by the film's calculated ε∞, and HISS is a double range-separated hybrid. An even number of electrons was relaxed without spin, and then tested for a lower magnetic state in r²SCAN, but in the hybrids only at saddles with a narrow gap. \"HSE06, relaxed\" is no single point, but has each structure converged again in HSE06. At each charge DFT relaxed starting structures about the site, and for a full shell that stayed there a learned potential proposed more. The lowest form at the site was taken, which needn't be the lowest in the cell. Where hops were searched, it then settled, step by step, into any lower minimum that it reaches with its electrons kept, either over less than 0.2 eV or, if that minimum is no hop away, by a way no higher than its lowest hop. Values are for the settled form unless they say otherwise. H was searched throughout one sphere, of radius 3.5 Å about an O, so its forms lie at different places. At +1 it's a hydroxyl. At −1 it was searched as H⁻ on metal, and separately as a hydroxyl beside two electrons that metals trap within 4.2 Å of the H, and a level takes the lower of those in each method unless it says otherwise. That second search mostly began by drawing two metals together as the O between them made way, or by making room for a lone pair on any Sn, Sb or Ge. It had no learned potential, hops or settling, so how fast its form arises is unknown, and charge 0 wasn't started from it. A hop moves an O or H by over 1.5 Å to another site, or changes what an H is bonded to. It keeps any trapped electrons at every minimum and saddle on its way, and in r²SCAN has a barrier back of at least 0.15 eV. Its barrier is r²SCAN's highest saddle over the start, with no zero-point energy or correction for images. Where it has several, those within 0.1 eV of that one were tested too, and some lower ones, as where its prefactor is large. Its rate adds the waiting time over any of them that lengthens the wait by a quarter or more in some method. An untested one may still be the slowest. A rate is along that one way, and counts no time in any minimum but the start. A hop's end may fall further. A single hop may be undone, so these aren't the activation energies of diffusion. Climbing-image nudged elastic bands (NEBs) ran towards the likeliest neighbouring minima. A saddle was sought at each hump, and any that converged was relaxed down both sides, until saddles, or NEBs with no hump, joined the two ends, or a few rounds had run. The lowest hops found are given, with each sort of end in turn. Rates are from harmonic transition-state theory with quantum modes and no thermal expansion, times Skodje and Truhlar's tunnelling factor for a parabolic barrier. A prefactor is one saddle's rate divided by exp(−barrier/kT), so it includes the zero-point energy, which the barrier leaves out. Every method's rate has r²SCAN's prefactor, in which any other mode within 15 cm⁻¹ of zero counts as 15. The modes are the whole cell's, at the lower cutoff. Structures and charges are r²SCAN's. A metal counts as bonded to O and to H within 2.65 and 2.45 Å for In and 2.55 and 2.25 Å for Sb. A bond to O is broken or made if it passes that by 0.15 Å on both sides. Coordinates are in Å from the O, the vacant site, the H or the middle of two H.", "film's_making": "The film is modelled by 6 cubic and periodic cells of 160 atoms, with no surface and no hydrogen of their own. They're fully oxidised (In at +3, Sb at +5), so no cation dopes them, and they have no carriers. A learned potential cooled each from a melt, at 30 K/ps from 1,900 to 700 K, at no pressure. Its cations began mixed at random, and cells so small can't show whether they would separate. 4 more of this film's cells were dropped for an O–O bond. r²SCAN relaxed the cells to zero pressure, though a cube keeps a shear stress, mostly of 1 to 2 GPa, and aged them: it put a vacancy (neutral, and +2) or a proton at each O, or a hydride beside each metal atom, relaxed, undid that and relaxed again, and kept forms that were over 0.04 eV lower with no O–O or metal–metal bond. A wider search can still find lower ones. A sputtered or ALD film isn't made so, and its structure may differ.", "known_errors": "A random sample of defects was repeated, across some tens of amorphous oxides of In or Sn with various other cations. At the same structures, 55 r²SCAN barriers differed in VASP by 0.04 eV (root mean square; 5% of their mean). Against the RPA at the same structures, 227 barriers differed by 14% of their mean in r²SCAN, 8% in HSE06, 7% in DD-PBE0 and 18% in HISS (root mean squares). On average r²SCAN's were 7% lower, and HISS's 7% higher. The following tests are of the same methods in amorphous In–Ga–Zn oxides, and not in this film. At 34 sites r²SCAN's search was repeated with twice the effort and another seed. Of their 50 lowest barriers, 37 stayed within 0.05 eV. The rest moved by a median of 24%, and three several-fold, mostly as the defect began in another form. At the full cutoff and with opposite finite differences, 12 hops' r²SCAN prefactors moved by 0.08 of a decade (root mean square; 20%), but the harmonic approximation itself wasn't tested. Converged again in cells eight times as large, in r²SCAN at the lower cutoff, 61 barriers moved by 0.10 eV (root mean square; 12% of their mean), and most where the defect rearranges the film widely. Nine more had saddles whose filled level lay over r²SCAN's conduction edge or within 0.3 eV of it, and at least four of those ionised. Even with their electrons kept at the defect, the nine fell by 25% on average (17% in HSE06 at those structures), and two by over 75%. ", "lab_check": "Nothing that this method gives for defects in this film has been checked against measurements. Against six measured amorphous oxides with Sn or Mg, HSE06's gaps were on average 31% too narrow, and HISS's and DD-PBE0's 12 and 15% off (root mean squares). What follows is of the same method in oxides of In, Ga and Zn alone. We found no measurement of single hops in a film, or of H⁻'s, so only H⁺'s long-range diffusion was tested. For H⁺ in crystalline In₂O₃, HSE06's diffusivity at 450 °C was 6 times the measured one, within our bar of 30 times, but its activation energy was 44% (0.21 eV) too high, which misses our bar of 25%. In amorphous InGaZnO₄, HSE06's diffusivity (a geometric mean of eight cells) was off from four measured ones by a factor of 12 (from the logarithms' root mean square), within the bar of 30, being about 12 times too low at 100 °C and 19 times too high at 400. Its activation energy was 54% (0.44 eV) over the slope through those four, which misses the bar of 25%, and the other methods' were 46 to 68% over. The search was widened after the first comparison, in which HSE06 had a factor of 14 and 61%. The four are from one study, by way of a later paper's figure, of films rich in H whose ratio we took to be 1:1:1, and don't lie on one line: deuterium's slope up to 200 °C is 0.89 eV, and H's from 300 °C is 1.29. In crystalline ZnO, where we set no bar as measured slopes disagree, HSE06's diffusivity at 300 °C was about 85 times two measured ones, which traps may lower. Models of films' anneals and transistors' drift that were built on like calculations have missed their tests against measurements.", "cell": {"atoms": "In50 Sb10 O100", "side_Å": 12.83, "film's_density_g/cm³": 6.74}, "site": "cell 2, site 60, an O that was chosen at random, apart from its cell's others", "charges": [{"charge": "+1", "start": {"hydrogen_is": "a hydroxyl", "hydrogen": [{"nearest_O_Å": 0.99, "next_O_Å": 1.79, "between_those_O_Å": 2.73, "nearest_O's_metals": "In at 2.16 Å (6 O), In at 2.19 Å (5 O), In at 2.32 Å (7 O)", "Bader_charge_e": 0.62}]}, "search": "33 relaxations at neighbouring places, 38 NEBs and 45 saddles, after pooling with another search in this cell", "hops": [{"hop": "the proton moves to another O", "saddles_on_the_way": 1, "H_moves_Å": [1.52], "film's_change": {"furthest_move": "In by 0.35 Å", "bonds_broken": "1 In–O"}, "saddle": {"its_unstable_mode_moves_most": "H", "hydrogen": [{"nearest_O_Å": 1.18, "next_O_Å": 1.26, "between_those_O_Å": 2.41, "nearest_O's_metals": "In at 2.14 Å (5 O), In at 2.19 Å (6 O), In at 2.24 Å (6 O)", "Bader_charge_e": 0.62}], "atoms_within_3.5_Å_of_the_moving_H_xyz": "H 0.00 0.00 0.00; O -1.07 -0.11 0.49; O 1.18 0.38 -0.23; In -0.78 2.11 0.52; O 0.02 -2.20 -1.36; O -1.13 1.39 -1.90; In -0.85 -1.95 1.57; In 1.73 -0.90 -1.81; In 1.96 0.34 1.80; O 1.21 -1.74 1.86; O 0.38 1.85 2.36; O 0.62 3.16 -0.80; In -3.22 0.03 0.88; In 2.56 2.19 -0.90", "imaginary_wavenumber_cm⁻¹": 851}, "end": {"hydrogen_is": "a hydroxyl", "hydrogen": [{"nearest_O_Å": 1.001, "next_O_Å": 1.64, "between_those_O_Å": 2.6, "nearest_O's_metals": "In at 2.13 Å (5 O), In at 2.22 Å (6 O), In at 2.40 Å (6 O)", "Bader_charge_e": 0.63}]}, "end_over_the_start_eV": {"r²SCAN": 0.28, "HSE06": 0.21, "DD-PBE0": 0.21, "HISS": 0.14, "HSE06, relaxed": 0.21}, "barrier_eV": {"r²SCAN": 0.46, "HSE06": 0.44, "DD-PBE0": 0.44, "HISS": 0.44, "HSE06, relaxed": 0.44}, "barrier's_range_across_methods": {"eV": 0.02, "percent_of_their_mean": 4}, "zero-point_change_eV": -0.12, "rates": {"100 °C": {"prefactor_THz": 160.0, "log10_of_the_rate_per_second": {"r²SCAN": 8.0, "HSE06": 8.3, "DD-PBE0": 8.2, "HISS": 8.2, "HSE06, relaxed": 8.2}, "range_in_decades": 0.3, "H's_rate_over_D's": 4.0}, "250 °C": {"prefactor_THz": 52.0, "log10_of_the_rate_per_second": {"r²SCAN": 9.3, "HSE06": 9.5, "DD-PBE0": 9.4, "HISS": 9.5, "HSE06, relaxed": 9.5}, "range_in_decades": 0.2, "H's_rate_over_D's": 2.7}, "400 °C": {"prefactor_THz": 29.0, "log10_of_the_rate_per_second": {"r²SCAN": 10.0, "HSE06": 10.2, "DD-PBE0": 10.1, "HISS": 10.2, "HSE06, relaxed": 10.2}, "range_in_decades": 0.1, "H's_rate_over_D's": 2.2}}}, {"hop": "the proton moves to another O", "saddles_on_the_way": 3, "H_moves_Å": [3.64], "film's_change": {"furthest_move": "O by 0.76 Å", "move_over_0.5_Å": "2 O and 1 In", "bonds_broken": "4 In–O", "bonds_made": "1 In–O"}, "saddle": {"its_unstable_mode_moves_most": "H", "hydrogen": [{"nearest_O_Å": 1.233, "next_O_Å": 1.23, "between_those_O_Å": 2.45, "nearest_O's_metals": "In at 2.22 Å (6 O), In at 2.42 Å (7 O), In at 2.48 Å (5 O), In at 2.49 Å (7 O)", "Bader_charge_e": 0.6}], "atoms_within_3.5_Å_of_the_moving_H_xyz": "H 0.00 0.00 0.00; O 1.22 0.20 -0.03; O -1.22 -0.02 -0.19; In 0.27 1.95 -1.01; O 0.18 -2.03 0.97; Sb -1.61 -2.02 0.13; In 1.61 -2.07 -0.76; O -0.55 -2.15 -1.63; In 1.43 -0.73 2.27; O -0.25 0.55 2.83; In -1.97 -0.31 -2.28; O -0.16 2.94 0.76; O -0.60 1.25 -2.74; In -2.30 0.40 2.39; O -2.51 -1.57 1.78", "imaginary_wavenumber_cm⁻¹": 1045}, "end": {"hydrogen_is": "a hydroxyl", "hydrogen": [{"nearest_O_Å": 0.982, "next_O_Å": 1.68, "between_those_O_Å": 2.64, "nearest_O's_metals": "In at 2.16 Å (6 O), In at 2.24 Å (5 O)", "Bader_charge_e": 0.59}]}, "end_over_the_start_eV": {"r²SCAN": 0.54, "HSE06": 0.37, "DD-PBE0": 0.38, "HISS": 0.21, "HSE06, relaxed": 0.37}, "barrier_eV": {"r²SCAN": 0.97, "HSE06": 0.99, "DD-PBE0": 1.0, "HISS": 1.06, "HSE06, relaxed": 0.98}, "barrier's_range_across_methods": {"eV": 0.08, "percent_of_their_mean": 8}, "zero-point_change_eV": -0.13, "other_saddles_that_slow_it": [{"over_r²SCAN's_highest_eV": {"r²SCAN": -0.12, "HSE06": -0.14, "DD-PBE0": -0.15, "HISS": -0.23}, "imaginary_wavenumber_cm⁻¹": 267, "zero-point_change_eV": -0.03, "prefactor_THz": {"100 °C": 19.0, "250 °C": 19.0, "400 °C": 19.0}}], "rates": {"100 °C": {"prefactor_THz": 2100.0, "log10_of_the_rate_per_second": {"r²SCAN": 1.6, "HSE06": 1.6, "DD-PBE0": 1.5, "HISS": 1.0, "HSE06, relaxed": 1.7}, "range_in_decades": 0.7, "H's_rate_over_D's": 2.1}, "250 °C": {"prefactor_THz": 590.0, "log10_of_the_rate_per_second": {"r²SCAN": 4.9, "HSE06": 4.9, "DD-PBE0": 4.8, "HISS": 4.5, "HSE06, relaxed": 5.0}, "range_in_decades": 0.4, "H's_rate_over_D's": 1.7}, "400 °C": {"prefactor_THz": 320.0, "log10_of_the_rate_per_second": {"r²SCAN": 6.7, "HSE06": 6.7, "DD-PBE0": 6.7, "HISS": 6.5, "HSE06, relaxed": 6.8}, "range_in_decades": 0.3, "H's_rate_over_D's": 1.6}}, "notes": ["Its rates, and H's over D's (in r²SCAN), count the other saddle given too, while the barrier and the prefactor beside them are those of r²SCAN's highest alone. A height over it is from single points at both saddles, as the search left them, with spin tested only at a narrow gap. Relaxed HSE06 takes HSE06's."]}, {"hop": "the proton moves to another O", "saddles_on_the_way": 3, "at_the_highest": "H turns on its O", "H_moves_Å": [3.75], "film's_change": {"furthest_move": "In by 1.35 Å", "move_over_0.5_Å": "2 In and 5 O", "bonds_broken": "5 In–O", "bonds_made": "7 In–O"}, "saddle": {"its_unstable_mode_moves_most": "H", "hydrogen": [{"nearest_O_Å": 0.965, "next_O_Å": 2.18, "between_those_O_Å": 2.8, "nearest_O's_metals": "In at 2.15 Å (6 O), In at 2.19 Å (5 O), In at 2.54 Å (6 O)", "Bader_charge_e": 0.55}], "atoms_within_3.5_Å_of_the_moving_H_xyz": "H 0.00 0.00 0.00; O -0.82 -0.31 -0.40; O 1.68 0.65 -1.22; In -0.06 2.09 -0.78; In -0.53 -2.15 0.73; O 0.75 1.89 1.15; O 1.49 -1.63 0.90; In 2.37 0.45 0.80; In -2.87 0.05 0.17; O -2.00 1.34 1.60; O 0.00 -1.40 -2.86; O -0.46 -1.56 2.77; O -0.63 1.56 -2.86; In -1.06 0.37 3.22", "imaginary_wavenumber_cm⁻¹": 586}, "end": {"hydrogen_is": "a hydroxyl", "hydrogen": [{"nearest_O_Å": 1.009, "next_O_Å": 1.6, "between_those_O_Å": 2.6, "nearest_O's_metals": "In at 2.19 Å (6 O), In at 2.34 Å (5 O), In at 2.37 Å (6 O)", "Bader_charge_e": 0.61}]}, "end_over_the_start_eV": {"r²SCAN": 0.1, "HSE06": 0.0, "DD-PBE0": 0.01, "HISS": -0.11, "HSE06, relaxed": 0.01}, "barrier_eV": {"r²SCAN": 1.42, "HSE06": 1.4, "DD-PBE0": 1.4, "HISS": 1.42, "HSE06, relaxed": 1.39}, "barrier's_range_across_methods": {"eV": 0.04, "percent_of_their_mean": 3}, "zero-point_change_eV": -0.03, "other_saddles_that_slow_it": [{"over_r²SCAN's_highest_eV": {"r²SCAN": -0.07, "HSE06": -0.12, "DD-PBE0": -0.12, "HISS": -0.17}, "imaginary_wavenumber_cm⁻¹": 1187, "zero-point_change_eV": -0.09, "prefactor_THz": {"100 °C": 370.0, "250 °C": 100.0, "400 °C": 55.0}}], "rates": {"100 °C": {"prefactor_THz": 160.0, "log10_of_the_rate_per_second": {"r²SCAN": -5.0, "HSE06": -4.7, "DD-PBE0": -4.8, "HISS": -5.0, "HSE06, relaxed": -4.6}, "range_in_decades": 0.5, "H's_rate_over_D's": 1.7}, "250 °C": {"prefactor_THz": 160.0, "log10_of_the_rate_per_second": {"r²SCAN": 0.4, "HSE06": 0.7, "DD-PBE0": 0.6, "HISS": 0.5, "HSE06, relaxed": 0.8}, "range_in_decades": 0.4, "H's_rate_over_D's": 1.8}, "400 °C": {"prefactor_THz": 160.0, "log10_of_the_rate_per_second": {"r²SCAN": 3.3, "HSE06": 3.6, "DD-PBE0": 3.6, "HISS": 3.5, "HSE06, relaxed": 3.7}, "range_in_decades": 0.4, "H's_rate_over_D's": 1.9}}, "notes": ["Its rates, and H's over D's (in r²SCAN), count the other saddle given too, while the barrier and the prefactor beside them are those of r²SCAN's highest alone. A height over it is from single points at both saddles, as the search left them, with spin tested only at a narrow gap. Relaxed HSE06 takes HSE06's."]}, {"hop": "the proton moves to another O", "saddles_on_the_way": 3, "H_moves_Å": [3.81], "film's_change": {"furthest_move": "In by 1.31 Å", "move_over_0.5_Å": "2 In and 4 O", "bonds_broken": "4 In–O", "bonds_made": "7 In–O"}, "saddle": {"its_unstable_mode_moves_most": "H", "hydrogen": [{"nearest_O_Å": 1.215, "next_O_Å": 1.24, "between_those_O_Å": 2.45, "nearest_O's_metals": "Sb at 2.05 Å (6 O), In at 2.19 Å (6 O)", "Bader_charge_e": 0.6}], "atoms_within_3.5_Å_of_the_moving_H_xyz": "H 0.00 0.00 0.00; O -0.98 -0.13 -0.71; O 0.89 0.21 0.83; In -0.86 0.44 1.96; In 0.47 0.26 -2.30; O 2.11 -0.97 -1.50; O -1.74 2.02 0.74; O 1.47 1.92 -1.49; In 1.56 -1.48 1.97; Sb -2.59 1.14 -0.82; O -0.62 -1.71 2.35; In 1.97 2.15 0.67; O -1.41 2.08 -2.19", "imaginary_wavenumber_cm⁻¹": 981}, "end": {"hydrogen_is": "a hydroxyl", "hydrogen": [{"nearest_O_Å": 1.031, "next_O_Å": 1.52, "between_those_O_Å": 2.55, "nearest_O's_metals": "Sb at 2.07 Å (6 O), In at 2.27 Å (5 O), In at 2.38 Å (6 O)", "Bader_charge_e": 0.65}]}, "end_over_the_start_eV": {"r²SCAN": 0.19, "HSE06": 0.13, "DD-PBE0": 0.13, "HISS": 0.05, "HSE06, relaxed": 0.13}, "barrier_eV": {"r²SCAN": 1.52, "HSE06": 1.44, "DD-PBE0": 1.45, "HISS": 1.46, "HSE06, relaxed": 1.41}, "barrier's_range_across_methods": {"eV": 0.11, "percent_of_their_mean": 7}, "zero-point_change_eV": -0.1, "other_saddles_that_slow_it": [{"over_r²SCAN's_highest_eV": {"r²SCAN": -0.11, "HSE06": -0.13, "DD-PBE0": -0.14, "HISS": -0.21}, "imaginary_wavenumber_cm⁻¹": 305, "zero-point_change_eV": 0.0, "prefactor_THz": {"100 °C": 11.0, "250 °C": 12.0, "400 °C": 13.0}}], "rates": {"100 °C": {"prefactor_THz": 250.0, "log10_of_the_rate_per_second": {"r²SCAN": -6.3, "HSE06": -5.2, "DD-PBE0": -5.3, "HISS": -5.3, "HSE06, relaxed": -4.8}, "range_in_decades": 1.5, "H's_rate_over_D's": 2.6}, "250 °C": {"prefactor_THz": 99.0, "log10_of_the_rate_per_second": {"r²SCAN": -0.9, "HSE06": -0.1, "DD-PBE0": -0.1, "HISS": -0.1, "HSE06, relaxed": 0.2}, "range_in_decades": 1.1, "H's_rate_over_D's": 2.0}, "400 °C": {"prefactor_THz": 60.0, "log10_of_the_rate_per_second": {"r²SCAN": 2.2, "HSE06": 2.8, "DD-PBE0": 2.8, "HISS": 2.8, "HSE06, relaxed": 3.0}, "range_in_decades": 0.9, "H's_rate_over_D's": 1.8}}, "notes": ["Its rates, and H's over D's (in r²SCAN), count the other saddle given too, while the barrier and the prefactor beside them are those of r²SCAN's highest alone. A height over it is from single points at both saddles, as the search left them, with spin tested only at a narrow gap. Relaxed HSE06 takes HSE06's."]}]}, {"charge": "−1", "start": {"hydrogen_is": "H on metal", "hydrogen": [{"nearest_O_Å": 2.333, "its_metals": "Sb at 1.80 Å (5 O), In at 2.31 Å (5 O), In at 2.41 Å (5 O)", "Bader_charge_e": -0.45}]}, "search": "22 relaxations at neighbouring places, 15 NEBs and 24 saddles", "ionising": "It can give electrons to the conduction band, as it becomes a hydroxyl. In r²SCAN the lowest such way found has its top 0.47 eV over the start. That is only an upper bound, and has no rate, since the band lies well over its true edge at this k-point.", "hops": [{"hop": "H moves among the metals", "saddles_on_the_way": 2, "H_moves_Å": [3.3], "film's_change": {"furthest_move": "In by 1.38 Å", "move_over_0.5_Å": "1 In, 1 O and 1 Sb", "bonds_broken": "3 In–O", "bonds_made": "1 In–O and 1 Sb–O"}, "saddle": {"its_unstable_mode_moves_most": "H", "hydrogen": [{"nearest_O_Å": 2.188, "its_metals": "In at 1.73 Å (4 O)", "Bader_charge_e": -0.31}], "atoms_within_3.5_Å_of_the_moving_H_xyz": "H 0.00 0.00 0.00; In -0.81 -0.23 1.51; O 0.44 -1.41 -1.61; O -1.27 -2.19 0.33; O 0.56 1.30 2.13; O 1.61 1.88 -0.73; In 2.05 -0.14 -1.61; In 0.92 -2.57 0.18; In -1.64 -1.65 -1.78; O -2.39 1.46 1.20; O 2.96 -1.35 -0.02; O -1.18 2.83 -1.21; Sb 1.74 2.60 1.24; O -2.83 0.11 -2.03", "imaginary_wavenumber_cm⁻¹": 220}, "end": {"hydrogen_is": "H on metal", "hydrogen": [{"nearest_O_Å": 2.396, "its_metals": "In at 1.80 Å (4 O), In at 2.14 Å (5 O), In at 2.35 Å (6 O)", "Bader_charge_e": -0.44}]}, "end_over_the_start_eV": {"r²SCAN": 0.11, "HSE06": -0.04, "DD-PBE0": -0.03, "HISS": -0.14, "HSE06, relaxed": -0.03}, "barrier_eV": {"r²SCAN": 0.44, "HSE06": 0.37, "DD-PBE0": 0.38, "HISS": 0.4, "HSE06, relaxed": 0.36}, "barrier's_range_across_methods": {"eV": 0.07, "percent_of_their_mean": 18}, "zero-point_change_eV": -0.03, "rates": {"100 °C": {"prefactor_THz": 13.0, "log10_of_the_rate_per_second": {"r²SCAN": 7.2, "HSE06": 8.1, "DD-PBE0": 8.0, "HISS": 7.8, "HSE06, relaxed": 8.2}, "range_in_decades": 1.0, "H's_rate_over_D's": 1.4}, "250 °C": {"prefactor_THz": 12.0, "log10_of_the_rate_per_second": {"r²SCAN": 8.9, "HSE06": 9.5, "DD-PBE0": 9.4, "HISS": 9.3, "HSE06, relaxed": 9.6}, "range_in_decades": 0.7, "H's_rate_over_D's": 1.3}, "400 °C": {"prefactor_THz": 12.0, "log10_of_the_rate_per_second": {"r²SCAN": 9.8, "HSE06": 10.3, "DD-PBE0": 10.2, "HISS": 10.1, "HSE06, relaxed": 10.3}, "range_in_decades": 0.5, "H's_rate_over_D's": 1.3}}}, {"hop": "from H on metal to a hydroxyl", "saddles_on_the_way": 1, "H_moves_Å": [2.3], "film's_change": {"furthest_move": "O by 0.55 Å", "move_over_0.5_Å": "1 O", "bonds_broken": "1 In–O"}, "saddle": {"its_unstable_mode_moves_most": "H", "hydrogen": [{"nearest_O_Å": 1.434, "next_O_Å": 2.52, "between_those_O_Å": 3.18, "nearest_O's_metals": "In at 2.13 Å (5 O), In at 2.22 Å (6 O), In at 2.29 Å (6 O)", "its_metals": "Sb at 1.93 Å (5 O), In at 2.32 Å (5 O)", "Bader_charge_e": 0.0}], "atoms_within_3.5_Å_of_the_moving_H_xyz": "H 0.00 0.00 0.00; O 0.80 -1.04 -0.57; Sb -0.40 1.84 0.44; In 1.49 -1.03 1.45; O 1.58 1.95 0.15; O -0.27 1.86 -1.69; In 0.23 -0.03 -2.54; In -0.89 -2.48 -0.58; O -0.44 -2.18 1.57; O -2.01 1.23 1.62; O -1.48 -1.14 -2.20; In -2.32 -0.84 1.56; O 1.05 0.35 2.91; O 0.23 2.73 2.17", "imaginary_wavenumber_cm⁻¹": 1130}, "end": {"hydrogen_is": "a hydroxyl", "hydrogen": [{"nearest_O_Å": 0.988, "next_O_Å": 1.89, "between_those_O_Å": 2.8, "nearest_O's_metals": "In at 2.16 Å (5 O), In at 2.41 Å (6 O), In at 2.48 Å (6 O)", "Bader_charge_e": 0.6}], "trapped_electrons": {"of_the_highest_filled_level": "Sb with 5 O has 23% (and gains 0.89 e)"}}, "end_over_the_start_eV": {"r²SCAN": -0.31, "HSE06": -0.3, "DD-PBE0": -0.29, "HISS": -0.09, "HSE06, relaxed": -0.32}, "barrier_eV": {"r²SCAN": 0.76, "HSE06": 0.82, "DD-PBE0": 0.83, "HISS": 1.03, "HSE06, relaxed": 0.82}, "barrier's_range_across_methods": {"eV": 0.27, "percent_of_their_mean": 32}, "zero-point_change_eV": -0.07, "rates": {"100 °C": {"prefactor_THz": 58.0, "log10_of_the_rate_per_second": {"HSE06": 2.7, "DD-PBE0": 2.5, "HISS": -0.1, "HSE06, relaxed": 2.7}, "range_in_decades": 2.8, "H's_rate_over_D's": 3.1}, "250 °C": {"prefactor_THz": 23.0, "log10_of_the_rate_per_second": {"HSE06": 5.5, "DD-PBE0": 5.4, "HISS": 3.5, "HSE06, relaxed": 5.5}, "range_in_decades": 2.0, "H's_rate_over_D's": 2.0}, "400 °C": {"prefactor_THz": 16.0, "log10_of_the_rate_per_second": {"HSE06": 7.1, "DD-PBE0": 7.0, "HISS": 5.5, "HSE06, relaxed": 7.1}, "range_in_decades": 1.6, "H's_rate_over_D's": 1.7}}, "notes": ["At the saddle, in r²SCAN, the highest filled level lies over the conduction edge or within 0.3 eV of it, so in a larger cell the band may take its electrons.", "At the end, in r²SCAN and HSE06, the highest filled level lies over the conduction edge or within 0.3 eV of it, so in a larger cell the band may take its electrons."]}]}], "note_on_the_runs": "A run of rough relaxations has up to four, with the time of all and the steps of the longest.", "run_times": ["rough r²SCAN relaxations of a search, in our DFT code, 16 runs (161 atoms): 128 to 1,346 s each on 4 vCPUs (AMD EPYC, Intel Xeon).", "rough r²SCAN bands, with their saddles and descents, in our DFT code, 53 runs (161 atoms): 278 to 8,788 s each on 4 vCPUs (AMD EPYC, Intel Xeon).", "r²SCAN saddle search and single point, in our DFT code, 8 runs (161 atoms): 171 to 796 s each on 8 vCPUs (AMD EPYC, Intel Xeon).", "a rough r²SCAN saddle and its descents, in our DFT code (161 atoms): 514 s on 4 vCPUs (AMD EPYC 9755).", "single points in HSE06, DD-PBE0, HISS, with the search for lower states, in our DFT code, 12 runs (161 atoms): 37 to 57 s each on one H100.", "HSE06 saddle search and single point, in our DFT code, 6 runs (161 atoms): 29 to 40 s each on one H100.", "r²SCAN relaxation and single point, in our DFT code, 6 runs (161 atoms): 146 to 500 s each on 8 vCPUs (AMD EPYC, AMD EPYC 9755, Intel Xeon).", "HSE06 relaxation and single point, in our DFT code, 6 runs (161 atoms): 21 to 28 s each on one H100.", "the whole cell's rough r²SCAN force constants, by finite differences, in our DFT code, 11 runs (161 atoms): 157 to 212 s each on one H100.", "single points in r²SCAN, HSE06, DD-PBE0, HISS, with the search for lower states, in our DFT code, 6 runs (161 atoms): 39 to 57 s each on one H100."]}